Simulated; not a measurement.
{"defect": "a dangling bond on Si, backed by two Si and one Ge", "passivant": "H", "place": "0.6 Å into the Si₀.₅Ge₀.₅ from interface 1, the upper (001) face of Si₀.₅Ge₀.₅ under SiO₂", "stack": "HfO₂/SiO₂ on Si₀.₅Ge₀.₅(001)", "series": ["one dangling bond's passivants (at H104, a dangling bond on Si, backed by two Si and one Ge) in a stack of HfO₂/SiO₂ on Si₀.₅Ge₀.₅(001), by the passivant", "H on the dangling bonds in a stack of HfO₂/SiO₂ on Si₀.₅Ge₀.₅(001)", "H, at the dangling bond that H104 leaves in a stack of HfO₂/SiO₂ on Si(001), and in stacks of the same bonding, by the channel's share of Ge"], "model": "The clean cell has 289 atoms and is 10.9 × 10.9 Å in the plane. It repeats 16 Å of Si₀.₅Ge₀.₅, 6 Å of amorphous SiO₂, 10 Å of amorphous HfO₂ and 6 Å of amorphous SiO₂, with no vacuum. The cell is a periodic stack of 16 Å of Si₀.₅Ge₀.₅(001), at Si's r²SCAN lattice in the plane, and 10 Å of amorphous HfO₂, of about 9.5 g/cm³, with 6 Å of amorphous SiO₂ between them on each side. The alloy is ordered, and its outermost plane on each face is all Si. The channel's two faces have 24 Si–O and 4 Si–H bonds, and 2 Si–Si between their own atoms. The film has just enough oxygen to close every shell. The learned potentials NEP89 and PET-MAD melted the film and cooled it over about 160 ps, with restraints that kept the faces' chosen bonds, the layers and a small dipole, and kept it from crystallising. It was chosen from several such quenches for a clean gap and a weak field in the channel, in r²SCAN, as HfO₂/SiO₂ on Si(001), whose elements were then changed. r²SCAN made and undid 12 defects in it, to let it settle, and relaxed its atoms and its period. A real interface has many local structures, and this is only one model.", "method": "Plane-wave PAW DFT in our DFT code, with waves that fade out about a cutoff of 510 eV and end at 561, the one k-point (¼, ¼, ¼) and 0.01 eV of Gaussian smearing. The meta-GGA r²SCAN and the screened hybrid HSE06 each relaxed all the atoms, at a fixed lattice. The learned potential PET-MAD, which knows no charge, relaxed 11 starts of the bare defect and 13 with the passivant, and proposed their forms. Rough neutral single points, and then the relaxed states' orbitals, suggested which charges could be stable with the Fermi level between about -1.6 and 2.5 eV on HSE06's scale below. No charge past ±4 was tried, nor past ±2 in a cell that differs from the clean one only by an O atom or an added H. r²SCAN relaxed the likeliest forms, and any that were built by rule, with the charge +1, 0 or −1 when bare and 0 with the passivant. In each charge that the passivated one held, it also relaxed any new form among the lowest two that another learned potential found from those forms and 32 or more distortions. HSE06 relaxed the lowest of them, and further starts. Each charge's lowest state was then solved again with a free spin and a search for lower electronic states. A charge counts only if it stays at the defect, and its periodic images are removed by this study's own solution of Komsa and Pasquarello's model for layered dielectrics. The single points are only of the charges that HSE06 holds. So small a cell can't show a shallow level. A layer's band edges are calculated apart, in the same functional on a k-mesh, and lined up by the potential at its inner atoms. They are the bulk material's, and lack a thin layer's confinement, though a monolayer's are those of the lone sheet. A crystal's have r²SCAN's shift from spin–orbit coupling, which nothing else has, and a glass's lie in the tails of its bands. No energy has vibrations or temperature.", "known_errors": "Against 10 measured activation energies of H₂'s reaction with dangling bonds and of the H's loss, with zero-point terms, HSE06 was 0.35 eV off on average (16% of their size). That missed our marks, but beat predicting no change between like cases. The others' mean misses were: HISS 0.36 eV (17%), r²SCAN 0.39 eV (18%). At the Si and Ge of a channel, its barriers counted from H₂ in the gas were on average 0.33 eV too low (21%), and its energies to free an H atom 0.48 eV too high (18%). Some of the measured barriers count from H₂ dissolved in the oxide, which could move that first error by 0.1 eV (6%) either way. Those are all in Si, SiGe, SiC or SiO₂, and no other material's, passivant's or step's energy was checked. r²SCAN's anharmonic X–H stretches were on average 2.6% from 12 measured ones, some of them on free surfaces. That failed our check, as it did no better between like cases than predicting no change. Against 10 measured levels of dangling bonds at Si and SiC under SiO₂, HSE06 was 0.58 eV off on average (28% of the gap). That failed our check, as it did no better between like cases than predicting no change. On Si its +1/0 levels were on average 0.31 eV too low (28%), and its 0/−1 levels 0.13 eV too high (12%). On SiC those of a C adatom over a second-layer C, which may not be the measured centre, were 2.01 eV too high (62%). Against 46 measured levels of main-group defects in bulk crystals, placed in the middle of such stacks' channels, HSE06 gave a value for 43, and was 0.13 eV off on average (7% of the gap). That missed our marks, but beat predicting no change between like cases. Against 24 measured levels of transition metals placed likewise, HSE06 was 0.18 eV off on average (13% of the gap). That passed our check. Against 9 measured levels in insulators, which are less surely assigned, HSE06 gave a value for 7, and was 0.54 eV off on average (8% of the insulator's calculated gap), mostly too low. That missed our marks, but beat predicting no change between like cases. Against 36 measured valence offsets at insulators, HSE06 was 0.73 eV off on average (36% of their size), mostly too low. That missed our marks, but beat predicting no change between like cases. HSE06's isotropic hyperfine couplings were a median of 22% from 9 measured ones. That missed our marks, but beat predicting no change between like cases. This stack's HSE06 barrier for holes from amorphous HfO₂ into amorphous SiO₂, as a mean over its interfaces, is 0.54 eV (53%) under the median of 2 laboratories' measurements. This stack's HSE06 barrier for electrons from Si₀.₅Ge₀.₅ into amorphous SiO₂, as a mean over its interfaces, is 0.75 eV (24%) under one laboratory's measurement. A 4×4 k-mesh moved r²SCAN's formation energies of seven defects by up to 0.03 eV (about 1%) in a stack on Si that is 12 Å wide, and a Si vacancy's by 0.18 eV (about 5%) in one of 11 Å. The search for forms had one round unless the method says two, and it can miss a lower one, above all in a glass. After one round, a harder search put some charge over 0.1 eV lower in r²SCAN in 18 of 70 random defects, by 0.55 eV on average (19% of those formation energies) and up to 1.3. After two, a third round did so in 8 of 50 others, by 0.47 eV on average (23% of those formation energies) and up to 1.0. A state with fewer than two unpaired electrons had our DFT code's light search for lower electronic states, and its standard one lowered none of 180 such states. In 139 defects, VASP's r²SCAN levels on the same structures differed by 0.02 eV on average (0.8% of the first layer's HSE06 gap). In 73 cases drawn at random, a wider search from another seed found a passivated form over 0.1 eV lower in r²SCAN for 21, by up to 3.44 eV (74% of its binding energy). In 69 cases, VASP's r²SCAN binding energy on the same structures differed by 0.03 eV on average (0.5%).", "notes": ["The passivated site is the clean stack's own, which was built round this H.", "In each charge the search preferred forms in which the passivant stays as a cap on that atom. One with other bonds can be lower.", "The lone interstitial: In HSE06's charge +1 it brings the new bonds Si47–H290 and Si52–H290. In HSE06's charge −1 it brings the new bond Si58–H290.", "Bare: At a level outside the gap of Si₀.₅Ge₀.₅, one of the two charges would in time give its carrier to those bands. It stays at the defect here, since this thin cell's gap is wider or its own atoms hold it.", "With the passivant: No other charge was run, as no form had an orbital at the defect that could take one in that range. This cell can't show a shallow level.", "With the passivant: The defect may have further levels in its own layer's wider gap, since a charge whose orbital lies in the bands of Si₀.₅Ge₀.₅ can't be kept on it here.", "Bare: In a separate study of the same states, a cell of twice the area moved HSE06's level +1/0 by -0.11 eV (14% of the gap). So the levels aren't converged to better than that."], "conventions": "Edges, levels and orbitals count from each functional's own valence edge of Si₀.₅Ge₀.₅, where that layer comes nearest to the bare defect, though a lone interstitial inside that layer counts from the edge at its own place. A built-in field makes that edge vary with depth, which moves any energy that changes the charge. A binding energy is what it takes to remove the passivant, and a reaction energy is negative where passivation gives energy off. An energy at an edge or at mid-gap has the Fermi level there in Si₀.₅Ge₀.₅, and each defect in its lowest held charge. Atoms keep their numbers in the clean stack, added ones follow those, and z runs across the layers. Each near atom is at its periodic image nearest the defect, so a bond may cross the cell's edge. An IAO charge is an atom's charge in our DFT code's intrinsic atomic orbitals.", "band_edges_eV": {"HSE06": {"Si₀.₅Ge₀.₅": {"valence": 0.0, "conduction": 0.74}, "amorphous SiO₂": {"valence": -4.49, "conduction": 2.98}, "amorphous HfO₂": {"valence": -3.71, "conduction": 1.85}}, "HISS": {"Si₀.₅Ge₀.₅": {"valence": 0.0, "conduction": 0.98}, "amorphous SiO₂": {"valence": -5.02, "conduction": 3.53}, "amorphous HfO₂": {"valence": -4.18, "conduction": 2.18}}, "TASK": {"Si₀.₅Ge₀.₅": {"valence": 0.0, "conduction": 0.72}, "amorphous SiO₂": {"valence": -4.26, "conduction": 4.24}, "amorphous HfO₂": {"valence": -3.42, "conduction": 1.9}}, "r²SCAN": {"Si₀.₅Ge₀.₅": {"valence": 0.0, "conduction": 0.42}, "amorphous SiO₂": {"valence": -3.86, "conduction": 2.5}, "amorphous HfO₂": {"valence": -3.15, "conduction": 1.29}}, "G₀W₀ from HSE06, in the bulk crystal, on HSE06's scale, with no like correction to the defect's levels": {"known_error": "G₀W₀'s edges aren't shown to be better than the hybrids'. It has no vertex terms or vibrations, its gap of Si is 1.41 eV, or 26% over the 1.12 measured at room temperature, and a start from r²SCAN made seven crystals' gaps 6 to 15% narrower.", "Si₀.₅Ge₀.₅": {"valence": -0.55, "conduction": 0.43}}}, "binding_energy_eV": {"against a free H atom": {"with both in charge 0": {"HSE06": 3.46, "HISS": 3.52, "r²SCAN": 3.46}, "at the valence edge": {"HSE06": 3.46, "HISS": 3.52, "r²SCAN": 3.46}, "at mid-gap": {"HSE06": 3.39, "HISS": 3.52, "r²SCAN": 3.35}, "at the conduction edge": {"HSE06": 3.02, "HISS": 3.14, "r²SCAN": 3.14}}, "against interstitial H, as found at one place 6.7 Å into the Si₀.₅Ge₀.₅": {"at the valence edge, where HSE06 gives that the charge +1": {"HSE06": 2.47, "r²SCAN": 2.56}, "at mid-gap, where HSE06 gives that the charge −1": {"HSE06": 2.52, "r²SCAN": 2.35}, "at the conduction edge, where HSE06 gives that the charge −1": {"HSE06": 1.78, "r²SCAN": 1.93}}}, "reaction_energy_at_mid-gap_eV": {"exchanging atoms with H₂ molecules": {"HSE06": -1.12, "HISS": -1.25, "r²SCAN": -1.02}}, "effect on the gap of Si₀.₅Ge₀.₅": {"bare, it has a deep level in the gap; with the passivant, it is neutral across the gap": ["HSE06", "HISS", "r²SCAN"]}, "lowest_held_charges_as_the_Fermi_level_rises_through_that_gap": {"bare": {"HSE06": ["0", "−1"], "HISS": ["0", "−1"], "TASK": ["0", "−1"], "r²SCAN": ["0", "−1"]}, "passivated": {"HSE06": ["0"], "HISS": ["0"], "r²SCAN": ["0"]}}, "charge_transition_levels_eV": {"bare": {"0/−1": {"HSE06": 0.3, "HISS": 0.61, "TASK": 0.07, "r²SCAN": 0.1}}, "passivated": "No deep level was found."}, "agreement_of_the_functionals": {"spread_of_the_binding_energy_at_mid-gap": "0.17 eV, or 5% of HSE06's binding energy", "all_give_the_reaction_with_the_elements_one_sign": true, "all_give_one_effect_on_the_gap": true}, "bare_at_mid-gap_in_HSE06": [{"charge": "−1", "net_spin_moment_mu_B": 0, "atoms": [{"atom": "Si93", "bonds_angstrom": {"Si82": 2.402, "Si92": 2.444, "Ge87": 2.456}, "bond_angles_degrees": [96.1, 98.8, 101.4], "iao_charge": -0.27, "iao_charge_in_the_clean_stack": 0.09}], "largest_move_of_a_host_atom_angstrom": {"within 5 Å": 0.37, "beyond": 0.04}, "localised_orbitals": [{"eV": -0.15, "spin": "both", "filling": 1.0, "share_on_the_near_atoms": 0.61, "largest_shares": {"Si93": 0.32, "Si92": 0.06}}], "included_correction_for_periodic_images_eV": -0.05}], "passivated_in_HSE06": [{"charge": "0", "net_spin_moment_mu_B": 0, "atoms": [{"atom": "Si93", "bonds_angstrom": {"H104": 1.49, "Si82": 2.366, "Ge87": 2.413, "Si92": 2.428}, "bond_angles_degrees": [104.8, 108.8, 109.2, 110.3, 110.5, 112.9], "iao_charge": 0.09, "iao_charge_in_the_clean_stack": 0.09}, {"atom": "H104", "bonds_angstrom": {"Si93": 1.49}, "iao_charge": -0.06, "iao_charge_in_the_clean_stack": -0.06}], "distances_across_the_defect_angstrom": {"Si93–H104": 1.49}, "largest_move_of_a_host_atom_angstrom": {"within 5 Å": 0.0, "beyond": 0.0}, "included_correction_for_periodic_images_eV": 0.0, "near_atoms_angstrom": {"H104": [0.12, 0.24, 0.7], "Si93": [-0.12, -0.24, -0.7], "Si82": [-0.93, 1.52, -2.05], "Si92": [-1.91, -1.88, -0.68], "Ge87": [1.86, -1.16, -1.73], "O103": [-2.67, -1.99, 0.8], "Si90": [-2.54, 2.72, -0.83], "O105": [2.98, 2.43, 0.63], "O98": [-3.61, 1.61, -0.29], "O101": [-2.09, 3.51, 0.52], "Ge79": [0.49, -2.51, -3.29], "O120": [-2.49, 2.1, 2.68], "Si74": [-2.25, 0.3, -3.56], "O289": [2.32, 1.71, 3.09], "O214": [-3.19, -0.43, 2.85], "Ge83": [-3.56, -1.07, -2.17], "Ge84": [-0.97, -3.8, -1.82], "O201": [1.52, -0.6, 4.1], "O220": [1.32, 3.76, 2.07]}}], "hydrogen's_vibrations_in_r²SCAN": {"charge": "0", "stretches_with_only_that_bond's_atoms_moving_per_cm": [{"bond": "Si93–H104", "length_angstrom": 1.492, "with_H": {"harmonic": 2161, "anharmonic_fundamental": 2091}, "with_D": {"harmonic": 1555, "anharmonic_fundamental": 1518}}], "harmonic_modes_of_its_H_with_all_other_atoms_held_per_cm": [588, 596, 2126], "their_zero_point_energy_eV": {"H": 0.205, "D": 0.145}}, "run_times": ["r²SCAN relaxation in our DFT code, 24 runs (288 to 290 atoms): 192 to 1,393 s each on 16 vCPUs (AMD EPYC, Intel Xeon).", "search of the defect's forms with the learned potential PET-MAD, 4 runs (288 to 290 atoms): 235 to 330 s each on 16 vCPUs (AMD EPYC, Intel Xeon).", "r²SCAN single point with a search for lower states in our DFT code, 9 runs (288 to 290 atoms): 249 to 912 s each on 32 vCPUs (AMD EPYC, AMD EPYC 9755, Intel Xeon).", "r²SCAN rough single points on the proposed forms in our DFT code, 6 runs (288 to 290 atoms): 112 to 352 s each on 16 vCPUs (AMD EPYC, Intel Xeon).", "r²SCAN relaxation in our DFT code, 15 runs (288 to 290 atoms): 212 to 785 s each on 32 vCPUs (AMD EPYC, AMD EPYC 9755, Intel Xeon).", "HSE06 relaxation in our DFT code, 5 runs (288 to 289 atoms): 24 to 46 s each on one H200.", "HSE06 single point with a search for lower states in our DFT code, 4 runs (288 to 289 atoms): 78 to 85 s each on one H200.", "HISS single point with a search for lower states in our DFT code, 4 runs (288 to 289 atoms): 91 to 114 s each on one H200.", "TASK single point with a search for lower states in our DFT code, 4 runs (288 to 289 atoms): 223 to 1,117 s each on 32 vCPUs (AMD EPYC, Intel Xeon).", "relaxations with a learned potential, and not DFT, 7 runs (289 to 290 atoms): 5 to 14 s each on one shared H100.", "HSE06 relaxation in our DFT code, 4 runs (289 to 290 atoms): 326 to 1,599 s each on 32 vCPUs (AMD EPYC, Intel Xeon).", "HSE06 single point with a search for lower states in our DFT code (289 atoms): 3,687 s on 60 vCPUs (Intel Xeon).", "HISS single point with a search for lower states in our DFT code (289 atoms): 103 s on one H100.", "r²SCAN displacements of hydrogen in our DFT code (289 atoms): 903 s on 16 vCPUs (AMD EPYC).", "HSE06 relaxation in our DFT code, 8 runs (290 atoms): 25 to 61 s each on one H100.", "HSE06 single point with a search for lower states in our DFT code, 4 runs (290 atoms): 74 to 93 s each on one H100.", "r²SCAN relaxation in our DFT code (290 atoms): 17 s on one H100."]}